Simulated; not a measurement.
{"formula": "Ba2SnGe3", "space_group": "Fmmm", "property": "Mössbauer parameters", "of": {"nucleus": "119Sn"}, "method": {"name": "r²SCAN", "program": "dft", "known_error": "In our tests its isomer shifts missed 27 measured ones by 0.12 mm/s on average, and its splittings were typically a quarter off, and too large for tin(II)."}, "notes": ["The parameters are for atoms at rest. Velocities are for the γ ray of 23.87 keV. The splitting has the sign of eQVzz, for the excited level's tabulated quadrupole moment Q of −132 mb (Stone, IAEA, INDC(NDS)-0833, 2021).", "The isomer shift is against CaSnO₃ or SnO₂, from the density at the nucleus by a straight line that is fitted to the measured shifts of 27 sites. How well it ranks similar crystals hasn't been tested.", "Spin–orbit coupling is left out, which can move the gradients at and beside Sn. In our tests it moved some heavy elements' by next to nothing, and Bi's in Bi₂Se₃ by over half."], "structure": {"cell": {"a": 8.658, "b": 9.925, "c": 17.194}, "sites": [["Ba", "8f", 0.25, 0.25, 0.25], ["Ba", "8h", 0, 0.2478, 0], ["Sn", "8i", 0, 0, 0.1645], ["Ge", "8i", 0, 0, 0.3418], ["Ge", "16n", 0.2393, 0, 0.4254]], "relaxed_in": "r²SCAN", "starting_structure": "a calculated one from the Alexandria database"}, "values": {"sites": {"Sn": {"isomer_shift_mm_per_s": 2.32, "quadrupole_splitting_mm_per_s": 1.57, "Vzz_1e21_V_per_m2": -18.3, "asymmetry": 0.43, "Vzz_axis": "along b"}}}, "ground_state": {"method": "r²SCAN", "program": "dft", "energy_above_hull_meV_per_atom": 103, "magnetic_order": "none"}, "notes_on_the_results": {"notes": ["By Löwdin's projections, Sn's valence shell holds 1.42 s and 2.66 p electrons, of which the p orbital along the axis of Vzz holds 1.08 electrons, and the two across it 0.79 each on average. These counts move charge from anions to cations, so they compare only between sites with like neighbours, and to about 0.03 electron. In our tests such counts followed large changes of a gradient, but not always those of about 10%. In a few test crystals an s electron was worth about +3.6 mm/s of shift, and a p electron −0.4."]}, "run_times": {"this_property": ["r²SCAN single point with electric field gradients, 2 runs (12 atoms): 10 s (256 k-points) and 18 s (512 k-points) on 16 vCPUs (AMD EPYC).", "r²SCAN single point (12 atoms, 256 k-points): 19 s on 16 vCPUs (AMD EPYC).", "Together these used 13 vCPU-minutes."]}}